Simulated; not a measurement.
{"material": "R-3m PtCoO₂(0001) on I4/mcm Mo₅Si₃(110)", "family": "joints between two conductors", "design": {"substrate": "Mo5Si3", "film": "PtCoO2", "fit": 1}, "method": "One abrupt interface between two stoichiometric slabs in vacuum, at 0 K, with the film strained to the substrate. Indices are on the axes of each space group's standard setting. Each crystal was relaxed beforehand in r²SCAN+rVV10 in VASP. The learned potential PET-MAD ranked its faces and endings, and with D3 chose the arrangement, and but for magnetic metals and some other magnets set the film's thinning and inner displacements and each slab's far face, which DFT holds as they are. r²SCAN+rVV10 in our DFT code (PAW, 480 eV, dipole correction) relaxed up to 6 Å on each side of the interface, and the same atoms of each slab alone, for up to three pairs of endings. The values are those of the pair with the highest work of separation less the cost of its two cuts, which is the potential's less what the bare slabs gain in DFT.", "check_against_measurements": {"summary": "The works were compared with published values for 30 pairs. The 6 pairs of solid elements, whose values rest on estimated surface energies, were 0.27 J/m² off (root mean square), but the 24 of a metal on a carbide, nitride or boride, mostly measured as liquid drops and then raised by 28% (the median by which the solid metals' calculated surface energies exceed their liquids' measured surface tensions), were 1.3 J/m² too high on average, and their differences hardly beat predicting none (1.15 against 1.26 J/m²). The work functions of 41 faces, nearly all of elements, were 0.31 eV off, and 0.11 eV too low on average. Works between other compounds, and the distance, are unchecked. About a fifth of the library was added after this comparison: most of its magnets, ordered alloys and semimetals, every crystal of over 24 atoms, and those with Pr, Nd or a noble gas.", "properties": {"work of separation": {"bar": "missed, with an error in a change of 1.18 J/m², against a bar of 0.45 and 1.44 for predicting no change", "least_change_taken_as_resolved": "1.45 J/m²"}, "contact potential": {"bar": "missed, with an error in a change of 0.41 eV, against a bar of 0.30 and 0.82 for predicting no change", "least_change_taken_as_resolved": "0.45 eV"}}}, "warnings": ["Nothing tests how far the two crystals would react in time, or whether this interface could be grown. Other faces, endings or oxygen contents can give very different values."], "substrate": {"formula": "Mo5Si3", "space_group": "I4/mcm", "lattice_lengths_A": [9.634, 9.634, 4.892], "face": "(110)", "cells_in_the_ending": 1, "outer_planes_before_relaxing": "Mo₂Si, Mo₂ at 1.0 Å, Mo₂Si₂ at 2.4 Å", "on_the_relaxed_bare_face": "each element's outermost atom lies at a depth of 0.0 Å for Si and 0.2 Å for Mo", "bare_work_function_eV": 4.57}, "film": {"formula": "PtCoO2", "space_group": "R-3m", "lattice_lengths_A": [2.815, 2.815, 17.819], "face": "(0001)", "cells_in_the_ending": 1, "outer_planes_before_relaxing": "Pt, O at 2.0 Å, Co at 3.0 Å", "on_the_relaxed_bare_face": "each element's outermost atom lies at a depth of 0.0 Å for Pt, 2.1 Å for O and 3.0 Å for Co", "note": "The lattice lengths are the unstrained crystal's, and the bare levels the strained film's.", "bare_work_function_eV": 5.39}, "fit": "5 cells of PtCoO₂(0001) on 1 of Mo₅Si₃(110), with [10-10] along [001], in 33.3 Å² and 72 atoms; the film is strained by +0.3% and −3.2% in the plane and +0.7% along its normal", "values": {"work_of_separation_J_per_m2": 6.42, "shortest_distance_across_A": 2.45, "contact_potential_eV": 0.82}, "standard_errors": {}, "definitions": {"work_of_separation_J_per_m2": "The energy to part the interface into two relaxed slabs, with the film still strained.", "shortest_distance_across_A": "The shortest distance between an atom of the substrate and one of the film.", "contact_potential_eV": "The film's work function less the substrate's, on the bare faces that join."}, "search": ["the learned potential PET-MAD, with D3's dispersion, relaxed 48 placings of 6 pairs of endings, and has a work of separation of 6.26 J/m² for this one", "Mo₅Si₃ ends, before relaxing and in one cell of its face, in Mo₂Si, Mo₂ at 1.0 Å, Mo₂Si₂ at 2.4 Å", "PtCoO₂ ends, before relaxing and in one cell of its face, in Pt, O at 2.0 Å, Co at 3.0 Å"], "other_endings": ["in the same DFT with Mo₅Si₃ ending in Si, Mo₂Si at 1.0 Å, Mo₂ at 2.0 Å (the cut goes through a plane of Si₂, and leaves it partly filled, with Si), which ranks 0.57 J/m² behind: contact potential +0.50 eV and work of separation 5.94 J/m², with a bare work function of 4.89 eV for Mo₅Si₃ and Pt–Si nearest across (its joined cell's furthest atom, of Pt, moved 0.53 Å)", "in the same DFT with Mo₅Si₃ ending in Si₂, Mo₂Si at 1.0 Å, Mo₂ at 2.0 Å, which ranks 0.61 J/m² behind: contact potential +0.50 eV and work of separation 5.79 J/m², with a bare work function of 4.89 eV for Mo₅Si₃ and Pt–Si nearest across (its joined cell's furthest atom, of Pt, moved 0.87 Å; less sure, for the start of a reaction or of mixing)"], "bonding": "shortest distance across 2.45 Å (Pt–Si, the film's atom first); contacts within 1.17 times their covalent radii and 0.7 Å of both atoms' shortest: Pt–Si 9.0 per nm² at 2.45–2.52 Å, Pt–Mo 36.0 per nm² at 2.60–3.01 Å", "structure": {"cell_A": [[4.892, 0.0, 0.0], [2.446, 6.812, 0.0], [0.0, 0.0, 38.4]], "symbols": "Si Si Mo Mo Si Mo Mo Mo Mo Si Si Mo Mo Si Mo Mo Si Si Mo Mo Si Mo Mo Mo Mo Si Si Mo Mo Si Mo Mo O Co O Pt O Co O Pt O Co O Pt O Co O Pt O Co O Pt O Co O Pt O Co O Pt O Co O Pt O Co O Pt O Co O Pt", "substrate_atoms": 32, "positions_from_the_learned_potential_A": [[3.67, 0.0, 7.05], [1.22, 0.0, 7.06], [2.44, 4.76, 8.09], [2.45, 2.07, 8.09], [4.89, 3.41, 8.07], [4.89, 1.04, 9.06], [4.89, 5.78, 9.06], [3.67, 3.41, 10.46], [6.11, 3.41, 10.46], [2.45, 5.71, 10.45], [2.44, 1.11, 10.45], [4.89, 5.81, 11.81], [4.89, 1.0, 11.81], [4.89, 3.41, 12.72], [2.45, 2.05, 12.84], [2.45, 4.76, 12.84], [1.22, 0.0, 13.85], [3.67, 0.0, 13.85], [4.89, 4.75, 14.84], [4.89, 2.06, 14.84], [2.44, 3.4, 14.92], [2.45, 1.03, 15.89], [2.45, 5.78, 15.89], [1.23, 3.4, 17.2], [3.64, 3.41, 17.2], [4.9, 5.76, 17.17], [4.89, 1.05, 17.17], [2.49, 5.88, 18.86], [2.48, 0.92, 18.86], [2.44, 3.4, 19.6], [4.93, 2.07, 19.37], [4.93, 4.73, 19.37], [2.48, 3.4, 31.35], [3.3, 2.03, 30.46], [4.14, 0.67, 29.44], [4.13, 0.67, 27.47], [4.12, 0.67, 25.47], [2.52, 3.4, 24.51], [3.35, 2.04, 23.52], [3.29, 2.01, 21.41], [4.92, 4.76, 31.35], [5.75, 3.4, 30.46], [1.69, 2.03, 29.44], [1.69, 2.03, 27.47], [1.68, 2.03, 25.48], [4.96, 4.77, 24.5], [5.8, 3.4, 23.56], [5.71, 3.4, 21.49], [2.48, 0.67, 31.35], [5.75, 6.12, 30.46], [6.58, 4.76, 29.44], [6.58, 4.76, 27.47], [6.58, 4.77, 25.47], [2.51, 0.67, 24.48], [5.79, 6.13, 23.49], [5.87, 6.18, 21.3], [2.48, 6.12, 31.35], [3.3, 4.76, 30.46], [4.14, 3.4, 29.44], [4.13, 3.4, 27.47], [4.14, 3.4, 25.48], [2.51, 6.13, 24.48], [3.34, 4.75, 23.52], [3.29, 4.78, 21.41], [4.92, 2.03, 31.35], [0.86, 0.67, 30.46], [4.14, 6.12, 29.44], [4.13, 6.12, 27.47], [4.12, 6.13, 25.47], [4.96, 2.03, 24.5], [0.9, 0.66, 23.49], [0.98, 0.62, 21.3]], "relaxed_positions_A": [[3.67, 0.0, 7.05], [1.22, 0.0, 7.06], [2.44, 4.76, 8.09], [2.45, 2.07, 8.09], [4.89, 3.41, 8.07], [4.89, 1.04, 9.06], [4.89, 5.78, 9.06], [3.67, 3.41, 10.46], [6.11, 3.41, 10.46], [2.45, 5.71, 10.45], [2.44, 1.11, 10.45], [4.89, 5.81, 11.81], [4.89, 1.0, 11.81], [4.89, 3.41, 12.72], [2.45, 2.05, 12.84], [2.45, 4.76, 12.84], [1.22, 0.0, 13.85], [3.67, 0.0, 13.85], [4.89, 4.77, 14.85], [4.9, 2.04, 14.85], [2.46, 3.41, 14.93], [2.46, 1.03, 15.9], [2.46, 5.78, 15.9], [1.24, 3.4, 17.19], [3.65, 3.4, 17.2], [4.91, 5.75, 17.19], [4.9, 1.06, 17.19], [2.49, 5.9, 18.89], [2.49, 0.91, 18.9], [2.42, 3.4, 19.58], [4.92, 2.08, 19.39], [4.93, 4.72, 19.39], [2.46, 3.4, 31.4], [3.29, 2.04, 30.51], [4.12, 0.68, 29.49], [4.11, 0.68, 27.52], [4.1, 0.67, 25.51], [2.5, 3.4, 24.55], [3.32, 2.04, 23.56], [3.26, 2.03, 21.43], [4.91, 4.76, 31.4], [5.73, 3.4, 30.51], [1.68, 2.04, 29.49], [1.67, 2.04, 27.52], [1.66, 2.03, 25.52], [4.94, 4.77, 24.53], [5.78, 3.4, 23.59], [5.7, 3.4, 21.52], [2.46, 0.68, 31.4], [5.73, 6.13, 30.51], [6.57, 4.76, 29.49], [6.56, 4.76, 27.52], [6.55, 4.77, 25.52], [2.49, 0.67, 24.52], [5.78, 6.13, 23.52], [5.84, 6.19, 21.33], [2.46, 6.13, 31.4], [3.29, 4.76, 30.51], [4.12, 3.4, 29.49], [4.11, 3.4, 27.52], [4.12, 3.4, 25.52], [2.49, 6.13, 24.52], [3.32, 4.76, 23.55], [3.26, 4.77, 21.43], [4.91, 2.04, 31.4], [0.84, 0.68, 30.51], [4.12, 6.13, 29.49], [4.11, 6.13, 27.52], [4.1, 6.13, 25.51], [4.94, 2.03, 24.53], [0.88, 0.67, 23.52], [0.95, 0.61, 21.33]], "largest_force_eV_per_A": 0.03}, "run_times": ["structure search with the learned potential PET-MAD and D3 (72 atoms): 342 s on 16 vCPUs (AMD EPYC).", "r²SCAN+rVV10 relaxation of a slab in our DFT code, 7 runs (32 to 72 atoms): 62 to 366 s each on 16 vCPUs (Intel Xeon).", "r²SCAN+rVV10 single point of a slab in our DFT code, 7 runs (32 to 72 atoms): 55 to 480 s each on 16 vCPUs (Intel Xeon)."]}